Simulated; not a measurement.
{"formula": "Tl2HgPtBr6", "space_group": "Fm-3m", "property": "band gap", "method": {"name": "HSE06, without phonons or spin–orbit coupling, but for the values that name the coupling", "program": "dft", "known_error": "In our tests HSE06 closed several narrow gaps, of up to 0.3 eV, and an optical one of 0.75 eV. A zero can also be false where the real crystal has a lower symmetry."}, "notes": ["The calculation keeps the crystal's symmetry, so it could miss a gap that needs orbitals or charges to order, or atoms to pair."], "structure": {"cell": {"a": 10.707}, "sites": [["Tl", "8c", 0.25, 0.25, 0.25], ["Hg", "4a", 0, 0, 0], ["Pt", "4b", 0.5, 0.5, 0.5], ["Br", "24e", 0.2649, 0, 0]], "relaxed_in": "r²SCAN+rVV10", "starting_structure": "a calculated one from the Open Quantum Materials Database"}, "values": {"band_gap_eV": 0.0, "band_gap_with_spin_orbit_eV": 0.0}, "ground_state": {"method": "r²SCAN+rVV10", "program": "dft", "energy_above_hull_meV_per_atom": 104, "band_gap_eV": 0.0, "band_gap_with_spin_orbit_eV": 0.0, "magnetic_order": "none"}, "notes_on_the_results": {"notes": ["The valence and conduction bands overlap, by at least 0.23 eV.", "When HSE06 is made self-consistent with spin–orbit coupling, any gap is still under 0.05 eV."]}, "run_times": {"this_property": ["HSE06 single point with band energies (10 atoms, 4×4×4 k-mesh, bands at 2 k-points): 23 s on 16 vCPUs (Intel Xeon).", "HSE06 single point (10 atoms, 4×4×4 k-mesh): 9 s on 16 vCPUs (Intel Xeon).", "HSE06+SOC single point with band energies (10 atoms, 4×4×4 k-mesh, bands at 1 k-point): 77 s on 32 vCPUs (Intel Xeon).", "Together these used 50 vCPU-minutes."]}}